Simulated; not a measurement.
{"formula": "RbPSe6", "space_group": "Pca2_1", "property": "relaxed structure and ground state", "method": {"name": "r²SCAN0", "program": "dft", "in_general": "The crystal is relaxed with density functional theory in a plane-wave PAW code, using r²SCAN0, a hybrid of r²SCAN with a quarter of exact exchange, with spin. DFT starts from a learned potential's guess (PET-MAD or PET-OMat) where that lies near the starting structure, and from the starting structure too where the guess goes far. A few collinear magnetic orders are tried wherever a moment survives, and the relaxation keeps the starting symmetry unless such an order lowers it. All this is at 0 K, for perfectly ordered crystals, without zero-point energy, spin–orbit coupling, a Hubbard U or long-range dispersion forces. Here r²SCAN relaxes each crystal first and searches its magnetic orders. r²SCAN0 then relaxes it again on a coarser k-mesh, and its energy is corrected to the usual mesh by the change that r²SCAN shows between the two. In HSE06, where we tested it, that leaves an error of about 2 meV per atom in an insulator, and up to 20 in a metal. Where both functionals give a crystal no moments and a gap of over 0.15 eV, and r²SCAN shows that the coarser mesh displaces its structure, that is corrected in the same way.", "caveats": ["Here k is in the reciprocal axes of the conventional cell. r²SCAN0 is meant for wide gaps. In our tests, those that it put under 5 eV were 0.8 eV too wide on average."]}, "values": {"volume_Å3_per_atom": 30.61, "density_g_per_cm3": 4.0, "formation_energy_eV_per_atom": -0.445, "band_gap_eV": 3.65, "least_direct_gap_eV": 3.68, "magnetic_order": "none"}, "structure": {"cell": {"a": 11.93, "b": 7.005, "c": 11.721}, "sites": [["Rb", "4a", 0.1296, 0.1875, 0], ["P", "4a", 0.1649, 0.7828, 0.3102], ["Se", "4a", 0.084, 0.6873, 0.142], ["Se", "4a", 0.1016, 0.2524, 0.6911], ["Se", "4a", 0.1249, 0.0762, 0.3382], ["Se", "4a", 0.1312, 0.9431, 0.6159], ["Se", "4a", 0.1377, 0.5785, 0.4428], ["Se", "4a", 0.151, 0.7455, 0.7751]], "relaxed_in": "r²SCAN0", "starting_structure": "a measured one from the Crystallography Open Database", "before_relaxation": {"space_group": "Pca2_1", "cell": {"a": 11.776, "b": 6.858, "c": 11.46}, "sites": [["Rb", "4a", 0.1322, 0.19, 0], ["P", "4a", 0.166, 0.7753, 0.3067], ["Se", "4a", 0.0851, 0.679, 0.1334], ["Se", "4a", 0.103, 0.256, 0.6888], ["Se", "4a", 0.126, 0.0779, 0.3351], ["Se", "4a", 0.1291, 0.9362, 0.6114], ["Se", "4a", 0.1344, 0.5654, 0.4426], ["Se", "4a", 0.1461, 0.7378, 0.7781]]}}, "measured": ["Measured at an unlisted temperature: a = 11.776 Å, b = 6.858 Å and c = 11.460 Å (Chung et al., Inorganic Chemistry, 2004; COD 4310931). The relaxed volume is 5.8% larger. In the measured cell, the relaxed fractional coordinates put every atom within 0.11 Å of its measured place."], "notes_on_the_results": {"notes": ["Relaxed RbPSe₆: space group Pca2_1, 32 atoms in the primitive cell, 30.61 Å³ per atom, 4.00 g/cm³", "Neighbours: Rb has 12 Se at 3.52 to 4.07 Å [3 more Se at 4.67 to 4.72 Å]. P has 4 Se at 2.13 to 2.29 Å. Se1 has 1 P at 2.29 Å, 1 Se at 2.33 Å (P–Se–Se 98°) and 2 Rb at 3.91 and 3.92 Å. Se2 and Se4 have 2 Se at 2.33 to 2.37 Å (103 to 105° apart) and 2 Rb at 3.52 to 3.94 Å. Se3 has 1 P at 2.13 Å and 3 Rb (1 at 3.58, 1 at 4.03 and 1 at 4.04 Å). Se5 has 1 P at 2.14 Å and 2 Rb at 3.65 and 3.96 Å. Se6 has 1 P at 2.25 Å, 1 Se at 2.34 Å (P–Se–Se 100°) and 1 Rb at 4.07 Å. The shortest Rb–P distance is 4.16 Å.", "Formation energy: −0.445 eV per atom, from bcc Rb (space group Im-3m), black P (space group Cmce; measured enthalpies usually start from red P or else from white P, which lies higher) and trigonal Se (space group P3_121).", "Magnetism: no moments.", "r²SCAN had relaxed the crystal to 30.61 Å³ per atom.", "Band gap (r²SCAN0): 3.65 eV, indirect, from Γ to the zone-boundary point k = (0.5, 0, 0). At their nearest, the two edges' k-points lie 0.26 Å⁻¹ apart. The least direct gap is 3.68 eV, at the zone-boundary point k = (0.5, 0, 0). On this structure r²SCAN's gap is 2.23 eV, and its least direct gap is 2.25 eV. Here k is in the reciprocal axes of the conventional cell. r²SCAN0 is meant for wide gaps. In our tests, those that it put under 5 eV were 0.8 eV too wide on average."]}, "run_times": {"this_calculation": ["The learned potential PET-MAD, first guess at the structure, which DFT may not use (32 atoms): 13 s on 4 vCPUs (AMD EPYC).", "r²SCAN single point, 2 runs (32 atoms): 26 s (12 k-points, spin-polarised) and 26 s (54 k-points) on 16 vCPUs (AMD EPYC).", "r²SCAN single point (32 atoms, 8 k-points): 17 s on 4 vCPUs (AMD EPYC).", "r²SCAN relaxation, 2 runs (32 atoms): 38 s (54 k-points, 2 steps) and 99 s (12 k-points, 12 steps) on 16 vCPUs (AMD EPYC).", "r²SCAN0 relaxation (32 atoms, 8 k-points, 9 steps): 4.2 min on 32 vCPUs (Intel Xeon).", "r²SCAN single point with band energies, 3 runs (32 atoms, 12 k-points): from 18 s (bands at 8 k-points) to 2.0 min (bands at 47 k-points) on 16 vCPUs, summing to 2.9 min.", "r²SCAN0 single point with band energies (32 atoms, 8 k-points, bands at 3 k-points): 2.0 min on 32 vCPUs (AMD EPYC).", "Together these used 4.9 vCPU-hours."]}}